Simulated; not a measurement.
{"formula": "La3Pt8Sb", "space_group": "R3m", "property": "electric field gradients and quadrupole couplings", "method": {"name": "r²SCAN", "program": "dft", "known_error": "These runs use's own PAW data, which differ from the ground state's."}, "notes": ["The gradients are for atoms at rest. Vzz is the tensor's principal value of largest size. A coupling is the size of eQVzz/h, for the isotope's tabulated quadrupole moment Q (Stone, IAEA, INDC(NDS)-0833, 2021). A site's number counts its element's sites in the structure's order.", "Spin–orbit coupling is left out, which can move the gradients at and beside Pt and Sb. In our tests it moved some heavy elements' by next to nothing, and Bi's in Bi₂Se₃ by over half.", "At La1, La2, La3 and Sb, a coarser mesh of k-points may change the gradient by up to a quarter, or by 0.04 × 10²¹ V/m² where it is small."], "structure": {"cell": {"a": 5.577, "c": 26.964}, "sites": [["La", "3a", 0, 0, 0], ["La", "3a", 0, 0, 0.133], ["La", "3a", 0, 0, 0.5272], ["Pt", "3a", 0, 0, 0.3208], ["Pt", "3a", 0, 0, 0.8238], ["Pt", "9b", 0.1613, 0.8387, 0.41], ["Pt", "9b", 0.1694, 0.8306, 0.904], ["Sb", "3a", 0, 0, 0.6645]], "relaxed_in": "r²SCAN", "starting_structure": "a calculated one from the Alexandria database"}, "values": {"sites": {"La1": {"Vzz_1e21_V_per_m2": 5.9, "asymmetry": 0.0, "isotope": "139La", "quadrupole_coupling_size_MHz": 29.4, "highest_NQR_line_MHz": 6.3}, "La2": {"Vzz_1e21_V_per_m2": 4.64, "asymmetry": 0.0, "isotope": "139La", "quadrupole_coupling_size_MHz": 23.1, "highest_NQR_line_MHz": 4.96}, "La3": {"Vzz_1e21_V_per_m2": 6.07, "asymmetry": 0.0, "isotope": "139La", "quadrupole_coupling_size_MHz": 30.3, "highest_NQR_line_MHz": 6.48}, "Pt1": {"Vzz_1e21_V_per_m2": -25.5, "asymmetry": 0.0, "Vzz_axis": "along c"}, "Pt2": {"Vzz_1e21_V_per_m2": -18.2, "asymmetry": 0.0, "Vzz_axis": "along c"}, "Pt3": {"Vzz_1e21_V_per_m2": -17.8, "asymmetry": 0.53, "Vzz_axis": "at 34° to its shortest bond (to Pt)"}, "Pt4": {"Vzz_1e21_V_per_m2": -31.6, "asymmetry": 0.17, "Vzz_axis": "at 31° to its shortest bond (to Pt)"}, "Sb": {"Vzz_1e21_V_per_m2": 6.55, "asymmetry": 0.0, "isotope": "121Sb", "quadrupole_coupling_size_MHz": 86.0, "highest_NQR_line_MHz": 25.8}}}, "ground_state": {"method": "r²SCAN", "program": "dft", "energy_above_hull_meV_per_atom": 63, "magnetic_order": "none"}, "notes_on_the_results": {"notes": ["By Löwdin's projections in the DFT code, Pt1's d orbitals hold 9.02 electrons, and dxy + dx²−y² − (dxz + dyz)/2 − dz² is +0.08, with z along the axis of Vzz; Pt2's d orbitals hold 8.95 electrons, and dxy + dx²−y² − (dxz + dyz)/2 − dz² is +0.14, with z along the axis of Vzz; Pt4's d orbitals hold 8.97 electrons, and dxy + dx²−y² − (dxz + dyz)/2 − dz² is +0.11, with z along the axis of Vzz. These counts move charge from anions to cations, so they compare only between sites with like neighbours, and to about 0.03 electron. A positive imbalance makes Vzz more positive, but uneven p orbitals, which aren't counted, often outweigh it.", "The gradient at Pt1, Pt2, Pt3 and Pt4 is what is left of large parts that cancel.", "We haven't compared a gradient at Pt1, Pt2, Pt3 and Pt4 with measurement, so the known error doesn't cover it."]}, "run_times": {"this_property": ["r²SCAN single point with electric field gradients (12 atoms, 864 k-points): 3.5 min on 4 vCPUs (Intel Xeon).", "r²SCAN single point with electric field gradients on a coarser k-mesh as a check (12 atoms, 392 k-points): 50 s on 4 vCPUs (Intel Xeon).", "r²SCAN single point (12 atoms, 392 k-points): 63 s on 4 vCPUs (Intel Xeon).", "Together these used 21 vCPU-minutes."]}}